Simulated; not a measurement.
{"formula": "KHg(CN)2I", "space_group": "Cmcm", "property": "relaxed structure and formation energy", "method": {"name": "r²SCAN+rVV10", "program": "dft"}, "notes": ["A learned potential took the relaxation's first steps, and DFT finished it. No distortion of lower symmetry was looked for, except any that an order of spins or orbitals brings, so the crystal may be unstable against one.", "The values with spin–orbit coupling rest on a further run, with no atom moved. All the others leave it out.", "The hull is built from a list of measured and predicted phases of these elements, in the same method. Most of those were relaxed by a learned potential and then loosely by DFT, which in a few left the potential's cell as it was.", "Our list of phases has no other structure of this formula, so none was compared.", "The gap in r²SCAN+rVV10 is typically 20 to 30% too narrow, by our tests.", "With spin–orbit coupling a gap in r²SCAN+rVV10 is usually too narrow, so it needn't be nearer the real one than the gap without."], "structure": {"cell": {"a": 4.394, "b": 15.98, "c": 9.542}, "sites": [["K", "4c", 0, 0.2373, 0.25], ["Hg", "4a", 0, 0, 0], ["C", "8f", 0, 0.1231, 0.5563], ["N", "8f", 0, 0.1934, 0.5857], ["I", "4c", 0, 0.553, 0.25]], "relaxed_in": "r²SCAN+rVV10", "before_relaxation": {"source": "a calculated one from the Materials Project", "space_group": "Cmcm", "cell": {"a": 4.495, "b": 16.406, "c": 9.879}, "sites": [["K", "4c", 0, 0.2366, 0.25], ["Hg", "4a", 0, 0, 0], ["C", "8f", 0, 0.1213, 0.554], ["N", "8f", 0, 0.1901, 0.5851], ["I", "4c", 0, 0.5519, 0.25]]}}, "values": {"formation_energy_eV_per_atom": -0.13, "energy_above_hull_meV_per_atom": 368, "cohesive_energy_eV_per_atom": 4.15, "band_gap_eV": 2.92, "gap_is_direct": false, "least_direct_gap_eV": 3.05, "density_g_per_cm3": 4.15, "volume_Å3_per_atom": 23.93, "magnetic_order": "none", "formation_energy_with_spin_orbit_eV_per_atom": -0.133, "band_gap_with_spin_orbit_eV": 2.65, "least_direct_gap_with_spin_orbit_eV": 2.78, "dimensions_of_bonding": 3, "is_polar": false, "nearest_neighbours_Å": {"C–N": 1.16, "Hg–C": 2.04, "K–N": 2.92, "Hg–I": 3.35}, "neighbours": {"K": "6 N (4 at 2.92 and 2 at 3.28 Å), 6 C (2 at 3.45 and 4 at 3.64 Å) and 2 I at 3.67 Å", "Hg": "2 C at 2.04 Å (180° apart) and 4 I at 3.35 Å", "C": "1 N at 1.16 Å, 1 Hg at 2.04 Å (N–C–Hg 179°) and 1 K at 3.45 Å", "N": "1 C at 1.16 Å and 3 K (2 at 2.92 and 1 at 3.28 Å)", "I": "4 Hg at 3.35 Å and 2 K at 3.67 Å"}, "shortest_distances_of_other_pairs_Å": {"Hg–N": 3.2}, "lowest_mixture_of_other_formulas": [{"formula": "N2", "space_group": "P4_2/mnm", "share_of_atoms": 0.286, "formation_energy_eV_per_atom": -0.047, "structure_is_from": "the Materials Project"}, {"formula": "KI", "space_group": "Fm-3m", "share_of_atoms": 0.286, "formation_energy_eV_per_atom": -1.693, "structure_is_from": "the Materials Project"}, {"formula": "C", "share_of_atoms": 0.286}, {"formula": "Hg", "share_of_atoms": 0.143}], "energy_above_that_mixture_meV_per_atom": 368}, "notes_on_the_results": {"notes": ["Through its 4 I, Hg shares edges with 4 Hg, and corners with 4 Hg (Hg–I–Hg 151°). That count leaves out K, C and N.", "The formation energy is relative to bcc K, solid Hg, graphite, N₂ molecules and solid I₂.", "The relaxed crystal is itself among the listed phases, one from the Materials Project, and the Materials Project or the COD lists a sample in its space group.", "No moments survive from a start with parallel spins.", "The band gap is indirect, from Γ to the zone-boundary point k = (0.5, 0.5, 0). The least direct gap lies at the zone-boundary point k = (0, 1, 0). Here k is in the reciprocal axes of the conventional cell."], "on_the_method": {"known_error": "On compounds with a large volume per atom in our tests, it missed measured formation enthalpies by 0.06 eV per atom and volumes by 1.7% on average. Its competing phases and elements may have used any of our builds. Put on one zero, their energies agreed within 0.13 meV per atom in nine of ten, but about one magnetic run in fifty ended in another state."}}, "run_times": {"relaxation_and_ground_state": ["r²SCAN+rVV10 single point, 2 runs (14 atoms): 11 s (24 k-points) and 18 s (45 k-points, spin-polarised) on 4 vCPUs (AMD EPYC).", "r²SCAN+rVV10 relaxation, 2 runs (14 atoms): 8 s (120 k-points, 2 steps) and 16 s (45 k-points, 9 steps) on 16 vCPUs (AMD EPYC).", "r²SCAN+rVV10 single point with band energies (14 atoms, 48 k-points, bands at 46 k-points): 9 s on 16 vCPUs (AMD EPYC).", "r²SCAN+rVV10 single point with band energies (14 atoms, 48 k-points, bands at 15 k-points): 15 s on 4 vCPUs (AMD EPYC).", "r²SCAN+rVV10+SOC single point with band energies, 2 runs (14 atoms, 24 k-points): 10 s (with a search for the band edges over many further k-points) and 16 s (bands at 11 k-points) on 16 vCPUs (AMD EPYC).", "Together these used 19 vCPU-minutes."]}}